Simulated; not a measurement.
{"formula": "AlNbO4", "space_group": "C2/m", "property": "point defect", "of": {"defect": "Ti on Nb's site"}, "method": {"name": "r²SCAN supercell at one k-point, searched from several starting structures in PBEsol, relaxed in VASP, given its energies by single points in our DFT code, corrected for its size, and set against HSE06's band edges", "program": "VASP 6.6.1 for the supercells' structures, with our DFT code for their energies, our DFT code for the band edges and the permittivity, and pydefect 0.10.1 for the correction", "known_error": "Twenty-four acceptors' levels were 0.26 eV from measured ones on average, and mostly too deep; formation energies were 0.5 eV off for Schottky and Frenkel pairs, nearly all in halides, and a like calculation of neutral oxygen vacancies was 0.8 eV off. All those tests but the oxygen vacancies' had VASP's energies for the supercells, and not our DFT code's. The cells weren't relaxed again in our DFT code, which would usually change the energies only slightly. A capture's relaxation and emission peak are more sensitive to that."}, "notes": ["Charges from +3 to −1 were calculated, in a supercell of 96 atoms whose images lie 9.9 Å apart. There, at one mean-value k-point, away from Γ, VASP relaxed 13 defect structures with PBEsol, and then, with r²SCAN, the best at each charge that the defect held. A relaxation stops, often at its first step in the second functional, once it is predicted to gain under 4 meV more in the first or 8 meV in the second, and that gain is counted. One that runs out of steps may have up to 50 meV left. The size correction (after Kumagai and Oba) uses a static permittivity of 9.6 to 15.5 by axis.", "Where Ti has a partly filled d or f shell, its levels are less sure, since r²SCAN misplaces such a shell.", "Its structure at a charge of +1 isn't described here, and may differ by bonds that are broken or made. Only the nearest neighbours are listed, so longer bonds may be left out. In such a compound of Nb, HSE06's gap may be too wide as well as too narrow, and the levels' depths err with it. The edges' error also passes into the formation energies of charged states, and of those with a shallow or localised carrier.", "The remaining notes are on the crystal's structure and ground state.", "In a wide-gap oxide of Ti, V, Nb, Ta, Mo or W, the gap in r²SCAN is typically 0 to 15% below the measured edge of absorption, by our tests."], "caution": "Some of these results are doubtful; see the notes after them.", "values": {"host_band_gap_eV": 5.12, "stable_charges": null, "transition_levels": [{"charges": "+2/+1", "above_valence_band_eV": null, "below_conduction_band_eV": null}, {"charges": "+1/0", "above_valence_band_eV": null, "below_conduction_band_eV": null}, {"charges": "0/-1", "above_valence_band_eV": 1.33, "below_conduction_band_eV": 3.78}], "formation_energy_with_fermi_level_at_valence_band_top_eV": {"+2": -0.22, "+1": null, "0": 1.91, "-1": 3.24}, "formation_energy_with_fermi_level_in_mid_gap_eV": 0.69, "growth_for_these_energies": {"favours_the_defect": "most", "chemical_potentials_from_elements_at_0_K_eV": {"Ti": -7.78, "Nb": -7.52}, "in_equilibrium_with": ["O₂ gas at 1000 K and 1 bar", "solid Al₂O₃ from the Materials Project", "solid TiO₂ from the Materials Project"]}, "unpaired_electrons": {"+2": 1, "+1": 0, "0": 1, "-1": 0}, "capture_of_a_carrier": {"charge_before": 0, "captures": "electron", "zero_phonon_line_eV": 3.78, "relaxation_energy_eV": 1.38, "mean_phonon_energy_meV": 67, "huang_rhys_factor": 20.5, "classical_barrier_to_nonradiative_capture_eV": 1.04, "emission_peak_if_radiative_eV": 2.4, "emission_width_at_300_K_eV": 0.77}}, "structure": {"cell": {"a": 12.135, "b": 3.766, "c": 6.482, "beta": 107.77}, "sites": [["Al", "4i", 0.2021, 0, 0.3235], ["Nb", "4i", 0.1047, 0, 0.7369], ["O", "4i", 0.0572, 0, 0.3624], ["O", "4i", 0.1409, 0, 0.0265], ["O", "4i", 0.2631, 0, 0.6418], ["O", "4i", 0.3575, 0, 0.2964]], "relaxed_in": "r²SCAN", "starting_structure": "a calculated one from the Materials Project"}, "ground_state": {"method": "r²SCAN", "program": "our DFT code", "energy_above_hull_meV_per_atom": 0, "magnetic_order": "none"}, "notes_on_the_results": {"notes": ["Aligned by the mean electrostatic potential, HSE06's valence-band top lies 0.76 eV below r²SCAN's, and its conduction-band bottom 0.36 eV above r²SCAN's, whose gap is 4.00 eV with the supercell's settings. Unless it is said below, a deep level stays put while those edges move, so its depth changes by that edge's shift.", "The formation energies and levels are from single points in our DFT code with r²SCAN, at the same k-point, on the structures that VASP relaxed: the perfect cell's and the defect's at charges of +3, +2, +1, 0 and −1. The elements' energies are our DFT code's too, as the chemical potentials are. The structures, the spins, the orbitals that decide which states count and the relaxation that follows a capture are VASP's. So are r²SCAN's own gap and band edges above, and the energy by which the perfect crystal traps a carrier, which therefore compares only roughly with the energies here.", "At a charge of −1, it has 4 O at 1.74 to 1.96 Å, where Nb had 4 O at 1.79 to 1.97 Å. At a charge of 0, with one unpaired electron and 69% of the atoms' spin on one O, it has 6 O at 1.81 to 2.16 Å, where Nb had 5 O at 1.79 to 2.19 Å. At a charge of +2, with one unpaired electron and 87% of the atoms' spin on two O, it has 6 O at 1.85 to 2.11 Å, where Nb had 4 O at 1.79 to 1.97 Å, and lies 0.5 Å off the site, and one O atom has moved 1.4 Å off its site.", "At a charge of 0 the defect can capture an electron from the conduction-band bottom, which frees 3.78 eV. The atoms then move, by 1.9 amu^½ Å in mass-weighted distance, and give 1.38 eV to phonons, so the emission peaks at 2.40 eV. Of that relaxation, 0.33 eV is the correction for the cell's size, mostly for the ions' polarisation beyond it. The motion and its forces are only those within the cell. By the forces that set off that motion, the phonons' mean energy is 67 meV, and so the Huang–Rhys factor is 21. That makes the band 0.72 eV wide at half its height in the cold, and 0.77 eV at 300 K. The two states' parabolas cross 1.0 eV up, which is the classical barrier to capture without light. Any error in HSE06's gap passes into these energies. Stiff modes rule the phonons' mean energy, so the Huang–Rhys factor is a lower bound. The electron is taken from its band's edge, though by this method it first traps itself in this crystal, by 0.38 eV, which would lower the zero-phonon line by as much. In our tests in GaN, this method's emission peaks were 0.15 to 0.9 eV too low.", "The closed shell at a charge of +1 came out unstable beside a stable open one, from whose structure it wasn't started. So a lower form or spin of it may have been missed, and its energy and levels aren't settled.", "These numbers aren't settled, and are only for information. The charges that came out stable are +2, 0 and −1. With the Fermi level at the valence-band top, the formation energy came out at 1.47 eV at a charge of +3 and 1.13 eV at +1. Counted from the valence-band top, the runs put the level (+2/0) at 1.06 eV.", "O₂ is taken as no richer than at 1000 K and 1 bar, and all else is at 0 K. With the Fermi level less than 0.11 eV above the valence-band top, or less than 1.87 eV below the conduction-band bottom, its energy is below zero, so it would form until it had pushed the Fermi level back."]}, "run_times": {"this_property": ["Our DFT code, r²SCAN single point, 7 runs: from 6 s (12 atoms, 72 k-points) to 46 s (96 atoms, 1 k-point, spin-polarised) on 4 vCPUs, summing to 3.2 min.", "Our DFT code, HSE06 single point with band energies (12 atoms, 36 k-points, bands at 6 k-points): 28 s on 16 vCPUs (AMD EPYC).", "Our DFT code, r²SCAN single point with band energies (12 atoms, 128 k-points, bands at 4 k-points): 8 s on 4 vCPUs (AMD EPYC).", "Our DFT code, r²SCAN DFPT Γ-point phonons, permittivity and Born charges with their ground state (12 atoms, 72 k-points, further k-points of its own for the field's response): 14 s on 16 vCPUs (AMD EPYC).", "pydefect, finite-size charge corrections, 16 runs: 2 to 3 s each on 4 vCPUs, summing to 35 s.", "Its runs, timed or not, include those on the perfect crystal, and any on an element, but not those behind its hull of competing phases."]}}